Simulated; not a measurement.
{"formula": "Ru2ZnP", "space_group": "Cmcm", "property": "optical response and colour of a metal", "method": {"name": "r²SCAN", "program": "dft", "known_error": "In our tests on 21 metals, its reflectance near 633 nm missed the measured one by 4 percentage points in the median, but by 19 to 28 in copper, TiN and AuAl₂, and in an earlier test by 38 in VN."}, "notes": ["The spectrum is that of independent particles, without local fields or spin–orbit coupling. The free electrons' damping isn't calculated, but taken as 0.1 eV. The transitions between bands are smeared by 0.1 eV, and their lifetimes, which would smooth peaks and dips, are left out.", "A reflectance is a flat surface's at normal incidence, and the colour is that of its mirror reflection in daylight. They and ε are means over polarisations. The film is free-standing and has that mean ε, and the sunlight is AM1.5G. The sphere is far smaller than the wavelength, and a value for a range is a mean over photon energy.", "The lowest plasmon is taken as the first energy at which ε₁ rises through zero with an ε₂ under 2, or under 5 if that zero is sharp. The strongest peak of energy loss can lie far higher. Over 8 eV ε₁ often grazes zero, so the plasmon can be many eV wide, and another zero could have counted. Its energy hasn't been tested against measurement."], "structure": {"cell": {"a": 3.1, "b": 11.588, "c": 6.013}, "sites": [["Ru", "8f", 0, 0.1377, 0.0042], ["Zn", "4c", 0, 0.4912, 0.25], ["P", "4c", 0, 0.7144, 0.25]], "relaxed_in": "r²SCAN", "starting_structure": "a guess, made by putting other elements into another crystal's structure, and relaxing or resizing it with learned potentials"}, "values": {"unscreened_plasma_energy_of_free_electrons_eV": 4.17, "least_unscreened_plasma_energy_over_polarisations_eV": 3.45, "polarisation_of_plasmon_and_onset": "along a", "lowest_plasmon_eV": 21.75, "interband_onset_eV": null, "reflectance_percent": {"450 nm": 44, "550 nm": 45, "633 nm": 47, "650 nm": 47}, "permittivity_at_633_nm": {"ε1": 7.0, "ε2": 16}, "interband_ε2": {"0.5 eV": 23, "0.75 eV": 18, "1 eV": 16, "1.25 eV": 16, "1.5 eV": 18, "2 eV": 16, "3 eV": 16, "5 eV": 8.2}, "colour_CIELAB": {"L*": 73, "a*": 2, "b*": 2, "C*": 2}, "sunlight_absorbed_by_an_opaque_piece_percent": 50, "daylight_through_a_10_nm_film_percent": 29, "width_of_hyperbolic_range_eV": 0.0, "absorption_of_a_small_sphere_in_water_um2_per_um3": {"400 to 700 nm": 12, "700 to 1350 nm": 6.1}, "mean_interband_ε2_from_800_to_2500_nm": 17}, "ground_state": {"method": "r²SCAN", "program": "dft", "energy_above_hull_meV_per_atom": 0, "magnetic_order": "none"}, "notes_on_the_results": {"notes": ["The free electrons' plasma energy is 4.17 eV (5.1 along a, 3.5 along b and 3.7 along c). The plasmon is given for light polarised along a, where the crystal conducts best. That polarisation's ε₁ first rises through zero at 1.30 eV, but with an ε₂ of 13 that is too damped to count as a plasmon. The lowest zero that is sharp, or has little loss, is the plasmon at 21.75 eV.", "For light polarised along a, the ε₂ of the transitions between bands is already over 1 at 0.3 eV, the lowest energy that is looked at, so no onset is given. A clear window, in which it stays under 1 just above the plasmon, is looked for only where the plasmon lies under 5 eV.", "At 633 nm, by axis, ε is 6.3 + 18i along a, −0.11 + 18i along b and 15 + 13i along c. Depending on the polarisation, it reflects 47% along a, 52% along b and 43% along c, a contrast of 10 points by the unrounded values.", "The absorption of a small sphere of it in water has no strong, clear peak between 0.5 and 5 eV, but rises to 41 μm² per μm³ by 5 eV. The sphere's plasmon needs ε₁ near −3.5 and a small ε₂.", "From 3.45 eV to 4.08 eV, ε₁ is negative for one polarisation and positive for another, and that is the widest of several such stretches. But to count as hyperbolic it has to be larger in size than ε₂ in both, and no such range is 0.05 eV wide. Within that stretch it comes nearest at 3.64 eV, where ε is −1.6 + 11i along a, 1.6 + 9.6i along b and 5.4 + 18i along c."]}, "run_times": {"this_property": ["r²SCAN single point with independent-particle optics (8 atoms, 600 k-points, 300-point k-mesh for the optics, 105 bands, k·p interpolation between the k-points): 82 s on 4 vCPUs (AMD EPYC)."]}}